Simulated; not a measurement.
{"material": "amorphous Hf₈₃Zr₁₇ oxide", "nominal_atomic_percent": {"Hf": 27.67, "O": 66.67, "Zr": 5.67}, "how_its_cells_were_made": "The learned potential PET-MAD-S 1.6 cooled 6 melts of about 101 atoms (starting temperature 4200 to 4400 K) at 93 to 97 K/ps, with its pressure corrected to DFT's, to 45% of their starting temperature, and then to 300 K in a few ps. VASP, in r²SCAN+rVV10 without spin, then relaxed each glass's atoms and volume at 0 K. Springs kept the hot anions from pairing. So fast a quench leaves more disorder than a real glass has, and the composition may really crystallise or unmix.", "cell": "Number 4 of 6. One cell's values scatter about the glass's.", "atoms_in_the_cell": {"Hf": 28, "O": 68, "Zr": 6}, "structure": {"method": "A learned potential's quench, last relaxed in r²SCAN+rVV10 by our DFT code.", "cubic_cell_side_angstrom": 10.826, "positions_angstrom": {"Hf": [[9.86, 1.47, 7.03], [1.68, 8.06, 9.1], [4.02, 5.18, 8.45], [2.96, 5.97, 3.82], [8.91, 9.53, 9.67], [9.17, 7.04, 7.69], [5.49, 7.65, 2.54], [7.49, 1.37, 4.21], [4.77, 2.37, 6.84], [4.03, 8.25, 6.08], [9.39, 1.68, 1.26], [0.23, 4.69, 2.81], [5.87, 5.18, 0.28], [0.06, 10.44, 3.7], [5.41, 8.2, 9.89], [2.35, 5.84, 0.46], [6.69, 9.98, 7.28], [7.84, 8.6, 4.45], [3.93, 0.16, 3.78], [5.15, 3.31, 3.36], [2.3, 2.21, 1.92], [7.84, 4.9, 2.9], [9.32, 4.28, 6.16], [1.77, 10.63, 6.31], [4.3, 2.48, 10.32], [6.19, 10.7, 1.08], [0.33, 7.16, 5.1], [9.51, 4.77, 0.02]], "O": [[0.62, 4.81, 0.58], [9.09, 0.64, 3.03], [7.87, 8.55, 8.09], [6.14, 3.39, 9.85], [8.64, 3.05, 7.8], [9.17, 5.88, 9.31], [2.3, 2.21, 10.64], [4.88, 9.15, 0.9], [6.8, 9.21, 2.74], [2.37, 4.58, 2.24], [3.94, 9.06, 3.23], [3.44, 7.83, 10.26], [3.38, 6.98, 1.93], [9.46, 4.96, 4.25], [0.54, 1.26, 1.33], [5.54, 5.17, 2.32], [3.77, 4.32, 4.76], [6.58, 4.48, 4.56], [7.17, 2.88, 2.86], [9.52, 6.01, 1.85], [3.86, 10.27, 5.72], [2.18, 6.07, 9.0], [5.01, 0.72, 10.54], [2.85, 1.77, 6.38], [0.2, 3.09, 6.41], [7.62, 1.15, 0.37], [5.71, 0.75, 2.88], [9.26, 7.9, 5.75], [0.72, 0.7, 8.01], [3.89, 4.75, 10.54], [0.86, 2.77, 3.38], [9.34, 2.84, 10.28], [1.87, 0.4, 4.29], [7.47, 10.48, 5.4], [0.99, 9.4, 2.21], [5.42, 4.25, 7.04], [2.38, 7.21, 5.32], [10.59, 5.94, 6.7], [5.62, 1.99, 5.04], [3.05, 0.29, 1.86], [3.39, 2.21, 3.66], [9.95, 0.24, 10.42], [7.25, 6.83, 3.64], [6.91, 9.62, 10.17], [10.48, 8.39, 8.73], [6.22, 7.1, 0.71], [8.67, 2.39, 5.41], [9.64, 8.78, 3.42], [5.07, 9.06, 8.03], [0.83, 6.73, 3.14], [3.69, 3.15, 8.46], [4.38, 2.87, 1.46], [7.89, 5.7, 6.74], [4.73, 6.87, 4.4], [1.95, 9.88, 10.23], [4.34, 6.52, 7.0], [1.27, 4.98, 4.7], [6.01, 1.16, 7.82], [1.14, 7.53, 0.35], [7.66, 4.69, 0.82], [8.43, 0.34, 8.18], [5.6, 6.21, 9.28], [0.81, 9.12, 5.18], [6.23, 8.29, 5.86], [2.36, 8.94, 7.41], [9.09, 8.53, 0.47], [9.55, 3.52, 2.02], [10.55, 0.41, 5.59]], "Zr": [[1.02, 0.75, 10.07], [2.8, 9.05, 1.27], [1.91, 3.07, 5.07], [7.58, 2.1, 9.25], [6.04, 5.84, 5.85], [10.4, 7.88, 1.72]]}}, "density": {"method": "The volume that VASP's r²SCAN+rVV10 gave after the learned potential's quench.", "known_error": "It was 4% from the measured density (root mean square) in 45 oxide glasses and dense films.", "g_per_cm3": 8.68}, "thermal_conductivity": {"method": "Calculated by the harmonic theory of Allen and Feldman, in r²SCAN+rVV10 without spin, by our plane-wave PAW DFT code. That relaxed the cell's atoms again at its volume, to 0.003 eV/Å, and found its force constants by perturbation theory, at 500 eV and Γ. They were interpolated to 4×4×4 wavevectors, with the long-ranged forces of the Born charges. A mode's diffusivity sums its couplings to the others by the heat flux, and we gave that sum's delta function a Gaussian's standard deviation of 1.1 meV, which is four spacings of the lower half of the modes. The modes have Bose–Einstein statistics, and the structure is frozen at every temperature. Anharmonicity, the long free paths of sound waves, any electrons' heat and a film's interfaces are left out.", "known_error": "It usually reads low, and it failed its check on films. For about 55 bulk oxide glasses at room temperature, it gave a median 0.8 of the measured value, and 0.65 to 1.1 for eight in ten. About a quarter of those were measured as diffusivities, which we multiplied by our own heat capacities. For 19 oxide and nitride films the median was 0.8 too, but that range was 0.5 to 1.6, and it predicted the changes between one laboratory's films no better than assuming none. In–Zn and In–Ga–Zn oxides read 0.45 to 0.75, and no oxide of Hf or Zr could be checked. Other temperatures are nearly unchecked, and the cold values can be much lower still, as Si₃N₄'s was at 100 K.", "at_300_k_w_per_m_k": 0.859, "along_x_y_and_z_at_300_k_w_per_m_k": [0.875, 0.872, 0.831], "by_temperature_w_per_m_k": {"100 K": 0.409, "150 K": 0.576, "200 K": 0.702, "250 K": 0.794, "300 K": 0.859, "400 K": 0.941, "500 K": 0.987, "600 K": 1.01}}, "dielectric_response": {"method": "Perturbation theory in r²SCAN+rVV10 by our DFT code, on a shifted 2×2×2 mesh, with the ions' part from the harmonic modes at Γ. One soft mode can dominate that part in a cell.", "known_error": "These weren't themselves checked against measurements. In 356 oxide cells both constants were a median 2% above those of a method in VASP, whose static constant erred by about 25% against measured oxides. That one was 1.6 to 1.8 times too high for five of nine films with much La or Zr, and only 0.4 to 0.6 of the four highest measured constants, those of Nb₂O₅, SrTa₂O₆, LaLuO₃ and a bismuth borate.", "electronic_dielectric_constant": 4.42, "static_dielectric_constant": 19.7, "mean_born_charges_e": {"Hf": 5.05, "O": -2.53, "Zr": 5.1}}, "run_times": ["r²SCAN+rVV10 relaxation, perturbation theory with a field and Allen–Feldman sums in our DFT code (102 atoms): 837 s on 16 vCPUs (AMD EPYC)."]}